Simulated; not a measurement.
{"formula": "NaMgAsO4", "space_group": "Pnma", "property": "electric field gradients and quadrupole couplings", "method": {"name": "r²SCAN", "program": "dft", "known_error": "In our tests on 74 crystals, 83 quadrupole couplings of various elements lay typically 10% from the measured ones, and within 25% four times in five, though small ones can be far off."}, "notes": ["The gradients are for atoms at rest. Vzz is the tensor's principal value of largest size. A coupling is the size of eQVzz/h, for the isotope's tabulated quadrupole moment Q (Stone, IAEA, INDC(NDS)-0833, 2021). A site's number counts its element's sites in the structure's order.", "The remaining notes are on the crystal's structure and ground state.", "The gap in r²SCAN is typically 20 to 30% too narrow, by our tests."], "structure": {"cell": {"a": 10.582, "b": 6.193, "c": 5.097}, "sites": [["Na", "4a", 0, 0, 0], ["Mg", "4c", 0.2211, 0.25, 0.4954], ["As", "4c", 0.3945, 0.25, 0.9451], ["O", "4c", 0.0459, 0.25, 0.6617], ["O", "4c", 0.3858, 0.25, 0.2728], ["O", "8d", 0.1796, 0.5397, 0.2935]], "relaxed_in": "r²SCAN", "starting_structure": "a guess, made by putting other elements into another crystal's structure, and relaxing or resizing it with learned potentials"}, "values": {"sites": {"Na": {"Vzz_1e21_V_per_m2": 1.28, "asymmetry": 0.64, "isotope": "23Na", "quadrupole_coupling_size_MHz": 3.23, "highest_NQR_line_MHz": 1.72}, "Mg": {"Vzz_1e21_V_per_m2": 1.4, "asymmetry": 0.6, "isotope": "25Mg", "quadrupole_coupling_size_MHz": 6.75, "highest_NQR_line_MHz": 1.91}, "As": {"Vzz_1e21_V_per_m2": -2.63, "asymmetry": 0.52, "Vzz_axis": "along c (towards a neighbouring O)", "isotope": "75As", "quadrupole_coupling_size_MHz": 19.8, "highest_NQR_line_MHz": 10.3}, "O1": {"Vzz_1e21_V_per_m2": 12.8, "asymmetry": 0.09, "isotope": "17O", "quadrupole_coupling_size_MHz": 7.95, "highest_NQR_line_MHz": 2.38}, "O2": {"Vzz_1e21_V_per_m2": 13.7, "asymmetry": 0.15, "isotope": "17O", "quadrupole_coupling_size_MHz": 8.47, "highest_NQR_line_MHz": 2.53}, "O3": {"Vzz_1e21_V_per_m2": 12.1, "asymmetry": 0.22, "isotope": "17O", "quadrupole_coupling_size_MHz": 7.46, "highest_NQR_line_MHz": 2.22}}}, "ground_state": {"method": "r²SCAN", "program": "dft", "energy_above_hull_meV_per_atom": 0, "magnetic_order": "none"}, "notes_on_the_results": {"notes": ["By Löwdin's projections, As's p orbital along the axis of Vzz holds 0.68 electrons, and the two across it 0.69 each on average. These counts move charge from anions to cations, so they compare only between sites with like neighbours, and to about 0.03 electron. In our tests an imbalance of under 0.2 electron followed the gradient poorly."]}, "run_times": {"this_property": ["r²SCAN single point with electric field gradients (28 atoms, 120 k-points): 7 s on 16 vCPUs (Intel Xeon).", "r²SCAN single point (28 atoms, 120 k-points): 11 s on 16 vCPUs (Intel Xeon).", "Together these used 4.8 vCPU-minutes."]}}